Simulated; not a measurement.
{"formula": "ZrIr3", "space_group": "P6_3/mmc", "property": "relaxed structure and formation energy", "method": {"name": "r²SCAN", "program": "our DFT code", "known_error": "On alloys and other crystals with few anions or none in our tests, it missed measured formation enthalpies by 0.05 eV per atom and volumes by 1.5% on average. Its competing phases and elements may have used any of our builds. Put on one zero, their energies agreed within 0.13 meV per atom in nine of ten, but about one magnetic run in fifty ended in another state."}, "notes": ["A learned potential took the relaxation's first steps, and DFT finished it. No distortion of lower symmetry was looked for, except any that an order of spins or orbitals brings, so the crystal may be unstable against one.", "The values with spin–orbit coupling rest on a further run, with no atom moved. All the others leave it out. In our tests on six compounds, our DFT code and VASP differed by 0.01 eV per atom on average in the coupling's effect on the formation energy.", "The hull is built from a list of measured and predicted phases of these elements, in the same method. Most of those were relaxed by a learned potential and then loosely by DFT, which in a few left the potential's cell as it was.", "In our tests the cohesive energies of 22 transition metals missed by 0.4 eV per atom on average, and a compound carries its elements' errors in proportion.", "The states at the Fermi level are averaged over about 0.1 eV.", "The formation energy is relative to ω-Zr (lower in r²SCAN than its usual form) and fcc Ir."], "values": {"formation_energy_eV_per_atom": -0.744, "energy_above_hull_meV_per_atom": 58, "cohesive_energy_eV_per_atom": 7.51, "band_gap_eV": 0.0, "states_at_fermi_level_per_eV_per_atom": 0.63, "unenhanced_sommerfeld_coefficient_mJ_per_K2_per_mol_of_atoms": 1.47, "density_g_per_cm3": 17.79, "volume_Å3_per_atom": 15.59, "magnetic_order": "none", "formation_energy_with_spin_orbit_eV_per_atom": -0.734, "band_gap_with_spin_orbit_eV": 0.0, "states_at_fermi_level_with_spin_orbit_per_eV_per_atom": 0.69, "dimensions_of_bonding": 3, "is_polar": false, "nearest_neighbours_Å": {"Ir–Ir": 2.73, "Zr–Ir": 2.82}, "neighbours": {"Zr": "12 Ir at 2.82 Å [anticuboctahedron]", "Ir": "8 Ir (2 at 2.73, 4 at 2.76 and 2 at 2.91 Å) and 4 Zr at 2.82 Å [anticuboctahedron]"}, "shortest_distances_of_other_pairs_Å": {"Zr–Zr": 3.97}, "lowest_mixture_of_other_formulas": [{"formula": "ZrIr2", "space_group": "I4_1/amd", "share_of_atoms": 0.6, "formation_energy_eV_per_atom": -0.863, "structure_is_from": "Alexandria"}, {"formula": "ZrIr7", "space_group": "Fm-3m", "share_of_atoms": 0.4, "formation_energy_eV_per_atom": -0.387, "structure_is_from": "Alexandria"}], "energy_above_that_mixture_meV_per_atom": -72}, "measured": ["Measured on ZrIr3 (Pm-3m): volume 15.33 Å³/atom (diffraction).", "Measured on ZrIr3 (Pm-3m): volume 15.29 Å³/atom (diffraction)."], "structure": {"cell": {"a": 5.635, "c": 4.535}, "sites": [["Zr", "2c", "1/3", "2/3", 0.25], ["Ir", "6h", 0.8385, 0.677, 0.25]], "relaxed_in": "r²SCAN", "before_relaxation": {"source": "a calculated one from the Alexandria database", "space_group": "P6_3/mmc", "cell": {"a": 5.676, "c": 4.562}, "sites": [["Zr", "2c", "1/3", "2/3", 0.25], ["Ir", "6h", 0.8389, 0.6778, 0.25]]}}, "notes_on_the_results": {"notes": ["The crystal lies 58 meV per atom above another structure of this formula, a measured one (COD 1523584) in space group Pm-3m. That structure has a formation energy of −0.802 eV per atom and 15.5 Å³ per atom, and is listed with 4 atoms in its primitive cell. On its own mesh of k-points, that structure's gap is zero in r²SCAN.", "No lower state came from starting with parallel spins."]}, "run_times": {"relaxation_and_ground_state": ["The learned potential PET-MAD, first guess at the structure, which DFT may not use (8 atoms): 13 s on 4 vCPUs (AMD EPYC).", "Our DFT code, r²SCAN single point, 5 runs (8 atoms): from 7 s (392 k-points, light settings) to 15 s (392 k-points, spin-polarised, light settings) on 4 vCPUs (Intel Xeon), summing to 55 s.", "Our DFT code, r²SCAN relaxation (8 atoms, 392 k-points, 3 steps): 15 s on 4 vCPUs (Intel Xeon).", "Our DFT code, r²SCAN relaxation (8 atoms, 891 k-points, 4 steps): 5 s on 16 vCPUs (Intel Xeon).", "Our DFT code, r²SCAN single point with band energies (8 atoms, 441 k-points, bands at 166 k-points): 20 s on 4 vCPUs (Intel Xeon).", "Our DFT code, r²SCAN single point with density of states (8 atoms, 175 k-points, 1,400-point k-mesh for the density of states): 12 s on 4 vCPUs (Intel Xeon).", "Our DFT code, r²SCAN+SOC single point with density of states (8 atoms, 175 k-points, 1,400-point k-mesh for the density of states): 15 s on 16 vCPUs (Intel Xeon).", "Together these used 13 vCPU-minutes."]}}